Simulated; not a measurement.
{"formula": "LiBO2", "space_group": "I-42d", "property": "relaxed structure and formation energy", "method": {"name": "r²SCAN", "program": "dft", "known_error": "On oxides and halides in our tests, it missed measured formation enthalpies by 0.07 eV per atom and volumes by 1% on average. Its competing phases and elements may have used any of our builds. Put on one zero, their energies agreed within 0.13 meV per atom in nine of ten, but about one magnetic run in fifty ended in another state."}, "notes": ["A learned potential took the relaxation's first steps, and DFT finished it. No distortion of lower symmetry was looked for, except any that an order of spins or orbitals brings, so the crystal may be unstable against one.", "The hull is built from a list of measured and predicted phases of these elements, in the same method. Most of those were relaxed by a learned potential and then loosely by DFT, which in a few left the potential's cell as it was.", "The measured crystal that matches it was made under high pressure, and may be only metastable at normal pressure.", "The formation energy is relative to bcc Li, α-rhombohedral B and O₂ molecules.", "The gap in r²SCAN is typically 20 to 30% too narrow, by our tests."], "values": {"formation_energy_eV_per_atom": -2.562, "energy_above_hull_meV_per_atom": 0, "cohesive_energy_eV_per_atom": 5.92, "band_gap_eV": 8.14, "gap_is_direct": false, "least_direct_gap_eV": 8.26, "density_g_per_cm3": 2.9, "volume_Å3_per_atom": 7.13, "magnetic_order": "none", "dimensions_of_bonding": 3, "is_polar": false, "nearest_neighbours_Å": {"B–O": 1.48, "Li–O": 1.95}, "neighbours": {"Li": "4 O at 1.95 Å [LiO₄, with angles of 100 and 130°]", "B": "4 O at 1.48 Å", "O": "2 B at 1.48 Å (127° apart) and 2 Li at 1.95 Å"}, "shortest_distances_of_other_pairs_Å": {"Li–Li": 2.65}, "lowest_mixture_of_other_formulas": [{"formula": "Li6B4O9", "space_group": "P2_1/c", "share_of_atoms": 0.594, "formation_energy_eV_per_atom": -2.502, "structure_is_from": "the Materials Project"}, {"formula": "Li2B4O7", "space_group": "I4_1cd", "share_of_atoms": 0.406, "formation_energy_eV_per_atom": -2.589, "structure_is_from": "the Materials Project"}], "energy_above_that_mixture_meV_per_atom": -25}, "measured": ["Measured at an unlisted temperature: a = 4.196 Å and c = 6.511 Å (Marezio and Remeika, Journal of Chemical Physics, 1966; COD 9009881). That crystal was made under high pressure. The relaxed volume is 0.5% smaller. In the measured cell, the relaxed fractional coordinates put every atom within 0.01 Å of its measured place.", "Measured on LiBO2 (phase not stated): density 2.18 g/cm³ (298 K, monoclinic).", "Measured on LiBO2 (P21/c): formation enthalpy -246.7 kcal/mol (298 K).", "Measured on LiBO2 (P21/c): formation enthalpy -1019.2 kJ/mol (298.15 K).", "Measured on LiBO2 (P21/c): formation enthalpy -1032.2 kJ/mol (298.15 K).", "Measured on LiBO2 (P21/c): optical gap 7.56 eV (vacuum-UV transmission cutoff).", "Measured on LiBO2 (P21/c): volume 9.26 Å³/atom (diffraction)."], "structure": {"cell": {"a": 4.177, "c": 6.535}, "sites": [["Li", "4a", 0, 0, 0], ["B", "4b", 0, 0, 0.5], ["O", "8d", 0.3412, 0.25, 0.125]], "relaxed_in": "r²SCAN", "before_relaxation": {"source": "a measured one from the Crystallography Open Database", "space_group": "I-42d", "cell": {"a": 4.196, "c": 6.511}, "sites": [["Li", "4a", 0, 0, 0], ["B", "4b", 0, 0, 0.5], ["O", "8d", 0.3426, 0.25, 0.125]]}}, "notes_on_the_results": {"notes": ["Through its 4 O, Li shares corners with 4 Li (Li–O–Li 86°) and 8 B. Through its 4 O, B shares corners with 8 Li and 4 B (B–O–B 127°).", "Another structure of this formula, a measured one (COD 2310701) in space group P2_1/c, lies 16 meV per atom above the crystal.", "The relaxed crystal is itself among the listed phases, one from the Materials Project, and the Materials Project or the COD lists a sample in its space group.", "No moments survive from a start with parallel spins.", "The band gap is indirect, from the zone-boundary point k = (0.5, 0, 0.5) to Γ. The least direct gap lies at Γ. Here k is in the reciprocal axes of the conventional cell."]}, "run_times": {"relaxation_and_ground_state": ["The learned potential PET-MAD, first guess at the structure, which DFT may not use (8 atoms): 14 s on 4 vCPUs (Intel Xeon).", "r²SCAN single point, 2 runs (8 atoms): 3 s (144 k-points, spin-polarised) and 4 s (9×9×9 k-mesh) on 4 vCPUs (AMD EPYC).", "r²SCAN relaxation (8 atoms, 144 k-points, 5 steps): 6 s on 4 vCPUs (AMD EPYC).", "r²SCAN single point with band energies, 2 runs (8 atoms, 144 k-points): 2 s (bands at 8 k-points) and 7 s (bands at 107 k-points) on 4 vCPUs (AMD EPYC).", "Together these used 2.4 vCPU-minutes."]}}